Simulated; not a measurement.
{"formula": "Cs2Y2PaSe6", "space_group": "C2/m", "property": "electric field gradients and quadrupole couplings", "method": {"name": "r²SCAN+rVV10", "program": "dft", "known_error": "In our tests on 74 crystals, none a known magnet or with a U, 83 quadrupole couplings lay typically 10% from the measured ones, but small ones can be far off, and in four salts with nearly degenerate d orbitals Fe's Mössbauer splittings were mostly 1.6 to 3 times too large."}, "notes": ["The gradients are for atoms at rest. Vzz is the tensor's principal value of largest size. A coupling is the size of eQVzz/h, for the isotope's tabulated quadrupole moment Q (Stone, IAEA, INDC(NDS)-0833, 2021). A site's number counts its element's sites in the structure's order.", "Spin–orbit coupling is left out, which can move the gradients at and beside Pa. In our tests it moved some heavy elements' by next to nothing, and Bi's in Bi₂Se₃ by over half.", "The gradients are those of the magnetic state, whose order, uneven filling of the orbitals or slight distortion can give a site a gradient or an asymmetry that the structure's symmetry forbids. Where it makes a site's atoms differ, the largest is given. An NQR line leaves out the hyperfine field of that order, which would split it.", "The remaining notes are on the crystal's structure and ground state.", "Few compounds of Pa have been made, so a missing competing phase is likelier than usual.", "A partly filled 5f shell has several states in r²SCAN, and a calculation can end in one that is up to 0.1 eV per atom above the lowest, with another gap and another ranking of the magnetic orders.", "r²SCAN puts the filled 5f levels of protactinium too high and the empty ones too low, so the real gap may be much wider than r²SCAN's.", "With spin–orbit coupling a gap in r²SCAN+rVV10 is usually too narrow, so it needn't be nearer the real one than the gap without.", "r²SCAN+rVV10 can choose the wrong magnetic order, or give one to a crystal that really has none."], "caution": "The crystal's structure or ground state is in some doubt; see the notes after the results.", "structure": {"cell": {"a": 7.223, "b": 12.523, "c": 8.823, "beta": 106}, "sites": [["Cs", "4g", 0, 0.1676, 0], ["Y", "4h", 0, 0.3334, 0.5], ["Pa", "2c", 0, 0, 0.5], ["Se", "4i", 0.2709, 0, 0.3152], ["Se", "8j", 0.2285, 0.166, 0.6848]], "relaxed_in": "r²SCAN+rVV10", "starting_structure": "a calculated one from the Alexandria database"}, "values": {"sites": {"Cs": {"Vzz_1e21_V_per_m2": -11.3, "asymmetry": 0.04, "Vzz_axis": "at 42° to its shortest bond (to Se)", "isotope": "133Cs", "quadrupole_coupling_size_MHz": 0.938, "highest_NQR_line_MHz": 0.201}, "Y": {"Vzz_1e21_V_per_m2": 1.47, "asymmetry": 0.14}, "Pa": {"Vzz_1e21_V_per_m2": null}, "Se1": {"Vzz_1e21_V_per_m2": -2.56, "asymmetry": 0.25}, "Se2": {"Vzz_1e21_V_per_m2": -2.31, "asymmetry": 0.29}}}, "ground_state": {"method": "r²SCAN+rVV10", "program": "dft", "energy_above_hull_meV_per_atom": 0, "magnetic_order": "ferromagnetic", "kind_of_order_is_decided_in_this_method": false}, "notes_on_the_results": {"notes": ["In 10²¹ V/m², Vzz comes out as +8.95 (asymmetry 0.10) at Pa. That isn't given as a value, since the f shell may be partly filled, and this calculation can't be relied on for which of its orbitals are filled.", "The remaining notes are on the crystal's structure and ground state.", "The ground state's moments on protactinium are the spins alone, without the orbital moments that spin–orbit coupling brings. The real moments on protactinium, and their order, may be quite different, or they may vanish.", "The magnetic order is undecided, since the lowest states are too close to rank with confidence. The spins lie 7.2 Å or more apart and hardly couple, so they would be paramagnetic at all but the lowest temperatures."]}, "run_times": {"this_property": ["r²SCAN+rVV10 single point with electric field gradients (11 atoms, 100 k-points, spin-polarised): 67 s on 16 vCPUs (Intel Xeon)."]}}